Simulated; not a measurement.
{"property": "capture of carriers at a defect's level", "host": "zinc-blende GaP", "formula": "GaP", "space_group": "F-43m", "defect": "P on a site of Ga", "symbol": "P_Ga", "level": "(0/-1)", "series": ["Capture at the levels of P_Ga in zinc-blende GaP", "Capture at the (0/-1) level of P_Ga in zinc-blende GaP, alone and with a neighbouring defect", "Capture at the (0/-1) level of defects on a site of Ga in zinc-blende GaP", "Capture at the (0/-1) level of P on a cation's site, in several hosts"], "method": "Every value is calculated by DFT, and not measured, in our plane-wave PAW DFT code. Each is under its method's name: the screened hybrid HSE06; DD-r²SCAN, which is r²SCAN with a share of 1/ε∞ = 0.107 of unscreened exact exchange; the middle-range hybrid HISS; or plain r²SCAN, whose gap is too narrow. The cell has 216 sites, on r²SCAN's lattice, with one mean-value k-point and smooth cutoffs centred on 300 eV (HSE06 and HISS) and 360 eV (DD-r²SCAN and r²SCAN). Each charge's start came from a search of many sites, shapes and spins in r²SCAN and HSE06. HSE06 relaxed those starts. To find two states that a downhill path joins, one charge's structure is then given the other charge and relaxed. Each method relaxed both states at those spins, and followed each along the line through the minima, with closed shells kept unpolarised. Lower electronic states were searched for at both minima's structures, and not at the other points. The points take a looser SCF tolerance than the default, which moved a test's energy by under 0.2 meV. Where the carrier leaves its orbital on the defect, the difference of the two curves is extended as a straight line. Levels have Kumagai and Oba's correction (Phys. Rev. B 89, 195205), and count from that method's own band edges. The ions beyond the cell are added, as a second vibration that a point charge displaces, to the relaxation energies, Huang–Rhys factors, light, barriers and cross-sections. Cross-sections follow Alkauskas, Yan and Van de Walle (Phys. Rev. B 90, 075202), on each method's anharmonic curves. All take HSE06's electron–phonon coupling with the bands within 26 meV of the edge, uncorrected for the cell's charge, and a point charge's Sommerfeld factor at HSE06's harmonic mean mass. That analysis is by our own code. There is no spin–orbit coupling, dispersion term, vibrational entropy or narrowing of the gap by vibrations.", "lab_check": {"result": "This kind missed most of the marks that were set before it was compared with measurements. Only its levels passed. The figures are HSE06's, mostly for Si, Ge and GaN, and no gate oxide or silicon nitride was checked.", "levels": "Passed in HSE06 and DD-r²SCAN, and missed in the other two. 55 of 57 were found, and missed by 0.13 eV on average (10% of the gap), and by up to 0.67. DD-r²SCAN's missed by 0.13, HISS's by 0.18 and r²SCAN's by 0.28. Differences within a host missed by 0.14 eV, which is 90% of their mean size, though those over 0.2 eV had the right sign in 93% of pairs. The only three in oxides (Ga₂O₃ and ZnO) were all about 0.4 eV too shallow (34 to 71% of their depth). HSE06's gaps of GaN and AlN are 8% too narrow, and the other hybrids' 5 to 16% too wide. Oxides' gaps may be further off.", "relaxation_energies": "Missed. 20 were too large by 0.17 eV on average (53% of the measured mean), as an offset and not a factor, and the other hybrids' were larger still. In GaN about 0.07 eV of that comes from how the measured ones are defined. Changes within a host were good to 28%, and those over 0.1 eV had the right sign in 96% of pairs. Ten phonon energies were 37% too low, largely as they leave out the ions beyond the cell.", "light": "Missed. All 16 energies were too low, by 0.45 eV on average (17%; DD-r²SCAN's missed by 12% and HISS's by 11%) and by up to 1.3 in ZnO, though changes over 0.2 eV within a host all had the right sign. Ten widths in GaN were within 11% on average, but their order was unreliable.", "cross_sections": "Missed badly. 30 of 44 got a value. The 16 that release under three times their relaxation energy were off by a median factor of 10, and by up to 10⁵. The other 14 were off by a median factor of about 6,000, and by up to 10¹⁰ or more, nearly all too low, as were all 7 at attractive centres.", "barriers": "Missed. The cross-sections' own had a value for only 11, which missed by 0.02 eV on average, or as much as their size. Of the 16 classical barriers on the curves, 8 were under 0.1 eV, and the rest were 0.12 to 2.3 eV. So a high barrier or a small cross-section here doesn't show that the real capture is slow."}, "known_error": "A random sample, of 69 levels of 25 defects, was repeated in HSE06 in a cell about twice as large, at one k-point. In gaps over 2 eV the levels moved by 0.3% of the gap on average, the relaxation energies by 1.5% of their mean and the barriers by 5% of theirs. In narrower gaps those were 1.3%, 7% and 27%, the last mostly in a few cases. Cross-sections typically moved under twofold, but at worst by over 10⁵ (in Ge). By the later, fuller set of those repeats, about one in nine distances between the minima, and one in seven Huang–Rhys factors, moved by 10% or more. Searching 26 crossings in all coordinates changed their barriers by about 20% of their mean, and lowered 5 by over 0.1 eV. In a small cell, VASP's HSE06 repeated 172 sums of the two relaxation energies to 0.3% of their mean in the wider gaps, and to 0.5% in the narrower. In one more it ended in another electronic state, and was 55% higher. A barrier that rests on an extended curve is rough. Searching 47 defects again, with three times the random moves, found a state that was over 0.1 eV lower at 5 of their 154 stable charges (3%), all in oxides.", "definitions": "Q is the mass-weighted distance along the straight line from the higher charge's minimum (x = 0) to the lower's (x = 1). A charge's relaxation energy is its energy at the other's structure above its own minimum. Its phonon energy is from the cell's curvature along Q about that minimum, and its Huang–Rhys factor counts the phonons in its relaxation. A barrier on the curves is the least classical energy at which the two states meet, with the carrier at its band's edge. Tunnelling or a crossing off the line can make a real activation energy far lower, and a repulsive centre's field adds to it. Marcus's is (released − λ)²/4λ, for the mean relaxation energy λ, where the two are within twofold. A capture is inverted if it releases more than the final charge's relaxation energy. Light's energies are vertical ones, between the level and that band's edge. They're given where they lie in the gap and both charges keep the carrier on the defect, and don't show that it glows. A width is at half height, for a Gaussian. It takes one vibration along the line for all those in the cell, and so is narrower than they would give wherever soft and stiff ones both take part. A cross-section is for direct capture by many phonons alone, into one final structure, and is the coefficient over √(3kT/m), with the density-of-states mass. It leaves out capture through excited or hydrogen-like states, other vibrations, Auger capture and light, so a real one can be far larger. The carrier is taken to be in its band, though many oxides trap holes by themselves. A host's atom between the sites, with an empty site beside it, has sometimes just swung aside by about 1 Å, with its bonds whole. A small v is a vacancy.", "notes_with_values_in_HSE06_unless_they_name_another_method": ["Some of these results are doubtful; see the notes after them."], "band_gap_eV": {"HSE06": 2.26, "DD-r²SCAN": 2.35, "HISS": 2.54, "r²SCAN": 1.85}, "level_above_valence_band_eV": {"HSE06": 1.99, "DD-r²SCAN": 1.94, "HISS": 2.26, "r²SCAN": 1.6}, "distance_between_the_minima_u½Å": {"HSE06": 2.07, "DD-r²SCAN": 2.09, "HISS": 2.01, "r²SCAN": 2.09}, "longest_move_of_an_atom_Å": {"HSE06": 0.21, "DD-r²SCAN": 0.21, "HISS": 0.2, "r²SCAN": 0.22}, "part_of_each_relaxation_energy_from_ions_beyond_the_cell_eV": 0.02, "states": [{"charge": 0, "net_spin_μB": 0, "structure_in_HSE06": "One P lies between the sites, with 3 P at 2.22 Å. A 4-fold site of Ga is empty, 1.22 Å from the P.", "relaxation_energy_eV": {"HSE06": 0.31, "DD-r²SCAN": 0.31, "HISS": 0.35, "r²SCAN": 0.28}, "phonon_energy_meV": {"HSE06": 25, "DD-r²SCAN": 25, "HISS": 27, "r²SCAN": 23}, "Huang_Rhys_factor": {"HSE06": 12.0, "DD-r²SCAN": 12.0, "HISS": 13.0, "r²SCAN": 11.0}}, {"charge": -1, "net_spin_μB": 1, "structure_in_HSE06": "One P lies between the sites, with 3 P at 2.30 Å. A 4-fold site of Ga is empty, 1.01 Å from the P.", "relaxation_energy_eV": {"HSE06": 0.27, "DD-r²SCAN": 0.29, "HISS": 0.3, "r²SCAN": 0.25}, "phonon_energy_meV": {"HSE06": 23, "DD-r²SCAN": 23, "HISS": 26, "r²SCAN": 22}, "Huang_Rhys_factor": {"HSE06": 11.0, "DD-r²SCAN": 12.0, "HISS": 11.0, "r²SCAN": 11.0}}], "electron_capture": {"reaction": "P_Ga(0) + e⁻ → P_Ga(-1)", "centre": "neutral", "energy_released_eV": {"HSE06": 0.26, "DD-r²SCAN": 0.42, "HISS": 0.28, "r²SCAN": 0.25}, "barrier_rests_on_an_extended_curve_in": "DD-r²SCAN", "barrier_on_the_curves_eV": {"HSE06": 0.0, "DD-r²SCAN": 0.02, "HISS": 0.0, "r²SCAN": 0.0}, "Marcus's_barrier_eV": {"HSE06": 0.0, "DD-r²SCAN": 0.01, "HISS": 0.0, "r²SCAN": 0.0}, "emitted_light_eV": {"DD-r²SCAN": 0.13}, "absorbed_light_that_frees_the_carrier_eV": {"HSE06": 0.58, "DD-r²SCAN": 0.73, "HISS": 0.64, "r²SCAN": 0.52}, "direct_multiphonon_cross_section_at_300_K_cm²": {"HSE06": 3.8e-14, "DD-r²SCAN": 2.5e-14, "HISS": 3e-14, "r²SCAN": 4e-14}, "its_range_among_the_hybrids_in_decades": 0.2, "in_HSE06": {"coupling_eV_per_u½Å": 0.032, "coupling_taken_at": "P_Ga(-1)", "Sommerfeld_factor_at_300_K": 1.0, "coefficient_at_300_K_cm³_per_s": 7.2e-07, "cross_section_cm²": {"150 K": 6.9e-14, "450 K": 2.6e-14}, "its_activation_energy_near_300_K_eV": -0.02}}, "hole_capture": {"reaction": "P_Ga(-1) + h⁺ → P_Ga(0)", "centre": "attractive", "energy_released_eV": {"HSE06": 1.99, "DD-r²SCAN": 1.94, "HISS": 2.26, "r²SCAN": 1.6}, "barrier_rests_on_an_extended_curve_in": "HISS", "barrier_on_the_curves_eV": {"HSE06": "not found, as the level stops moving", "DD-r²SCAN": "not found, as the level stops moving", "HISS": "over 2.5", "r²SCAN": "not found, as the level stops moving"}, "Marcus's_barrier_eV": {"HSE06": "over 2.5", "DD-r²SCAN": 2.23, "HISS": "over 2.5", "r²SCAN": 1.71}, "emitted_light_eV": {"HSE06": 1.68, "DD-r²SCAN": 1.62, "HISS": 1.91, "r²SCAN": 1.32}, "its_width_at_0_K_eV": {"HSE06": 0.2, "DD-r²SCAN": 0.2, "HISS": 0.23, "r²SCAN": 0.18}, "absorbed_light_that_frees_the_carrier_eV": {"DD-r²SCAN": 2.22}, "doubts_on_the_cross_section": "An attractive centre often captures much faster through its hydrogen-like states.", "direct_multiphonon_cross_section_at_300_K_cm²": {"HISS": "under 1e-24"}, "in_HSE06": {"coupling_eV_per_u½Å": 0.007, "coupling_taken_at": "P_Ga(0)", "Sommerfeld_factor_at_300_K": 6.8}}, "agreement_between_methods": {"the_level_lies": {"in the gap's upper half": "HSE06, DD-r²SCAN, HISS and r²SCAN"}, "the_electron's_capture_is": {"not inverted": "HSE06, HISS and r²SCAN", "inverted": "DD-r²SCAN"}, "the_hole's_capture_is": {"inverted": "HSE06, DD-r²SCAN, HISS and r²SCAN"}, "range_of_λ_among_the_hybrids_as_percent_of_its_mean": 13}, "atoms_in_HSE06": {"orbital_that_takes_the_carrier": "By Löwdin's projections at x = 0.5 and one k-point, which can make like atoms differ, it has 28% on P1 (mostly p), 12% on P5 (mostly p), 12% on P4 (mostly p) and 12% on P3 (mostly p), and 7% on the half of the atoms that is furthest from the defect.", "bonds_and_near_distances_that_change_most_Å_from_0_to_-1": ["P4–P1 2.218 → 2.297", "P5–P1 2.218 → 2.297", "P3–P1 2.218 → 2.296", "Ga5–P4 2.411 → 2.356", "Ga6–P5 2.411 → 2.356", "Ga4–P4 2.411 → 2.356"], "columns": "atom | place at x = 0, in Å from the defect's middle | move to x = 1, in Å | moments at x = 0 and 1, in μB | Bader charges likewise", "nearest_atoms": ["P1 | 0.35 -0.35 0.35 | -0.12 0.12 -0.12 | 0.00 0.26 | -0.04 -0.04", "P2 | -1.61 1.61 -1.61 | 0.00 0.00 0.00 | 0.00 0.03 | -0.90 -0.87", "P3 | -1.66 -1.01 1.01 | -0.09 -0.04 0.04 | 0.00 0.12 | -0.66 -0.75", "P4 | 1.01 1.66 1.01 | 0.04 0.09 0.04 | 0.00 0.12 | -0.66 -0.75", "P5 | 1.01 -1.01 -1.66 | 0.04 -0.04 -0.09 | 0.00 0.12 | -0.66 -0.75", "Ga1 | 2.42 -2.42 -0.34 | -0.03 0.03 -0.01 | 0.00 0.01 | 0.98 0.98", "Ga2 | 2.42 0.34 2.42 | -0.03 0.01 -0.03 | 0.00 0.01 | 0.98 0.98", "Ga3 | -0.34 -2.42 2.42 | -0.01 0.03 -0.03 | 0.00 0.01 | 0.98 0.98", "Ga4 | 2.35 3.08 -0.41 | 0.01 0.02 0.04 | 0.00 0.01 | 0.97 0.96", "Ga5 | -0.41 3.08 2.35 | 0.04 0.02 0.01 | 0.00 0.01 | 0.97 0.96", "Ga6 | -0.41 -2.35 -3.08 | 0.04 -0.01 -0.02 | 0.00 0.01 | 0.97 0.96"]}, "curves_in_HSE06": {"columns": "x | Q in u½Å | the cell's energy in eV above its own minimum, of P_Ga(0) | of P_Ga(-1). Brackets mark a point that the curve leaves out, as one charge's electrons are changing their state there or before it, and a dash one that wasn't obtained.", "points": ["-2.91 | -6.03 | 2.581 | –", "-2.11 | -4.37 | 1.389 | –", "-1.38 | -2.85 | 0.599 | –", "-0.68 | -1.41 | 0.145 | (0.529)", "0.00 | 0.00 | 0.000 | 0.242", "0.25 | 0.52 | 0.019 | 0.142", "0.50 | 1.04 | 0.075 | 0.065", "0.75 | 1.55 | 0.166 | 0.017", "1.00 | 2.07 | 0.288 | 0.000", "1.73 | 3.58 | (0.775) | 0.139", "2.54 | 5.27 | (1.354) | 0.504", "3.95 | 8.19 | – | 1.761", "4.50 | 9.32 | – | 2.604"]}, "host_crystal": {"primitive_cell_Å": ["2.7260 -2.7260 0.0000", "-2.7260 0.0000 -2.7260", "2.7260 2.7260 0.0000"], "supercell_matrix": [[-3, -6, -3], [-3, 0, 3], [-3, 0, -3]], "nearest_image_Å": 16.4, "means_over_directions_in_r²SCAN": {"optical_permittivity": 9.38, "static_permittivity": 11.4, "mean_longitudinal_optical_phonon_meV": 49}, "masses_of_one_band_and_valley_in_HSE06": {"electron": {"density_of_states": 0.38, "harmonic_mean": 0.3}, "hole": {"density_of_states": 0.66, "harmonic_mean": 0.23}}}, "notes_on_the_results": {"notes_with_values_in_HSE06_unless_they_name_another_method": ["In HSE06, DD-r²SCAN and r²SCAN the level stops moving along the line before it reaches the valence band. An excited state, which an extended curve may follow, or other motions could still take it there, so this doesn't show that holes are captured slowly.", "In this host bonds that should be equal can come out slightly unequal. "]}, "run_times": ["HSE06 relaxation and search for lower electronic states in our DFT code, 3 runs (216 atoms): 26 to 53 s each on one H100.", "HSE06 in our DFT code: both charges' relaxations, the points of both curves, and the searches for lower electronic states (216 atoms): 225 s on one H100.", "HSE06 relaxation of the perfect supercell, and band edges in the primitive cell, in our DFT code (216 atoms): 12 s on one H100.", "HSE06 electron–phonon couplings with the band edges in our DFT code (216 atoms): 230 s on one H100.", "DD-r²SCAN in our DFT code: both charges' relaxations, the points of both curves, and the searches for lower electronic states (216 atoms): 341 s on one H100.", "DD-r²SCAN relaxation of the perfect supercell, and band edges in the primitive cell, in our DFT code (216 atoms): 23 s on one H200.", "HISS in our DFT code: both charges' relaxations, the points of both curves, and the searches for lower electronic states (216 atoms): 297 s on one H100.", "HISS relaxation of the perfect supercell, and band edges in the primitive cell, in our DFT code (216 atoms): 26 s on one H100.", "r²SCAN in our DFT code: both charges' relaxations, the points of both curves, and the searches for lower electronic states (216 atoms): 2,079 s on 32 vCPUs (AMD EPYC 9755).", "r²SCAN relaxation of the perfect supercell, and band edges in the primitive cell, in our DFT code (216 atoms): 112 s on 32 vCPUs (Intel Xeon)."]}